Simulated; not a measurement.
{"material": "amorphous Zr₅₇Ba₃₃Ti₁₀ oxide", "family": "optical oxide films and glasses", "design": {"base": "Zr", "second": "Ti", "second_percent": 10, "third": "Ba", "third_percent": 33, "fourth": null, "fourth_percent": 0}, "nominal_atomic_percent": {"Ba": 12.36, "O": 62.55, "Ti": 3.75, "Zr": 21.35}, "method": "One cell of this glass, which learned potentials quenched from the melt and DFT then relaxed. One cell's values scatter about the glass's. Springs kept the hot anions from pairing. So fast a quench leaves more disorder than a real glass has, and the composition may really crystallise or unmix. VASP then calculated the cells in r²SCAN+rVV10 at one k-point, without spin. A cell counts as relaxed if no force is over 0.15 eV/Å. A learned potential proposes how the ions follow a strain or a field, and directions in which it slides are pinned. That can leave one cell's modulus a fifth too high. The moduli are Voigt's averages, an upper bound. Neighbours are counted within 1.32 times the cation's usual distance to its three nearest anions, and their means are over the cations. The mean bond length averages each kind of bond's median. The formation energy is from the elements' crystals and molecules, whose runs had their own cutoff and k-meshes, with no correction. The electrons' responses are plain r²SCAN's. The spectrum is of independent electrons on a finer mesh, with the empty bands raised by HSE06's shift. Tauc's line is fitted where α is 30,000 to 200,000 per cm, and no gap is given where it ends well below the cells' lowest transitions. The index is at 633 nm, from ε∞ in a finite field, with that spectrum's dispersion.", "check_against_measurements": {"summary": "Against measurements on dense films and bulk glasses of oxides and oxynitrides, this method's mean error, and its root-mean-square error in a change, were: density 1% low and 5% (45 cases); Young's modulus 18% low and 21% (29 cases); index 1% high and 3% (34 cases); dielectric constant κ 3% low and 37% (76 cases); Tauc gap 13% low and 23% (31 cases, and 1 with no value). Over amorphous materials of all sorts, they were 1% high and 2% for 50 bond lengths, and 1% high and 13% for 53 coordination numbers. No formation energy or thermal conductivity was compared.", "properties": {"density": {"bar": "met", "least_change_taken_as_resolved": "12%"}, "Young's modulus": {"bar": "missed, with an error in a change of 21% (23% among films), against a bar of 11% and 64% for predicting no change", "least_change_taken_as_resolved": "26%"}, "refractive index": {"bar": "missed, with an error in a change of 4.1% among films, against a bar of 3.5% and 19% for predicting no change", "least_change_taken_as_resolved": "7%"}, "dielectric constant κ": {"bar": "missed, with an error in a change of 37% (45% among films), against a bar of 15% and 90% for predicting no change", "least_change_taken_as_resolved": "57%"}, "Tauc gap": {"bar": "missed, with an error in a change of 23%, against a bar of 9% and 39% for predicting no change", "least_change_taken_as_resolved": "26%"}, "mean bond length": {"bar": "missed, with an error in a change of 2.7% among films, against a bar of 2% and 22% for predicting no change", "least_change_taken_as_resolved": "4%"}, "mean coordination number": {"bar": "missed, with an error in a change of 13% (15% among films), against a bar of 10% and 69% for predicting no change", "least_change_taken_as_resolved": "17%"}}}, "known_limit": "In the comparison with measurements, five of nine films with much La or Zr had a calculated κ of 1.6 to 1.8 times the measured one, though two of LaLuO₃ had a third too little. So a rise in κ that comes from adding either may not be real.", "atoms_in_the_cell": {"Ba": 12, "O": 62, "Ti": 4, "Zr": 21}, "density_g_per_cm3": 5.123, "youngs_modulus_gpa": 78.834, "mean_coordination": 6.216, "mean_bond_length_angstrom": 2.32, "formation_energy_ev_per_atom": -3.508, "bulk_modulus_gpa": 73.529, "shear_modulus_gpa": 29.832, "failures": [], "structure_from_the_learned_potential": {"cubic_cell_side_angstrom": 11.566, "positions_angstrom": {"Ba": [[0.278, 10.62, 1.111], [2.108, 1.727, 10.387], [7.848, 3.572, 6.624], [4.605, 5.46, 9.232], [6.77, 8.078, 1.143], [1.768, 2.972, 4.038], [8.267, 0.204, 1.208], [6.756, 1.241, 9.531], [6.992, 10.408, 5.62], [3.285, 8.763, 10.74], [10.949, 9.545, 4.779], [10.779, 3.458, 8.538]], "O": [[11.514, 1.19, 8.076], [8.457, 8.13, 5.974], [2.329, 6.5, 2.044], [7.069, 4.717, 4.172], [3.052, 1.245, 7.737], [7.739, 9.754, 10.873], [11.073, 7.377, 3.485], [5.672, 0.428, 1.536], [6.419, 4.606, 11.118], [2.208, 10.221, 2.803], [3.6, 3.958, 0.335], [9.278, 3.224, 10.651], [2.79, 10.293, 6.493], [3.925, 6.123, 4.474], [3.36, 8.614, 4.61], [0.827, 5.407, 8.318], [7.805, 10.748, 8.211], [11.445, 10.222, 7.245], [3.605, 3.631, 6.102], [1.435, 0.526, 5.124], [5.705, 2.429, 5.325], [2.474, 6.288, 10.649], [0.858, 5.248, 5.309], [5.454, 3.086, 8.193], [5.058, 10.628, 9.687], [5.193, 6.169, 1.952], [8.188, 8.064, 8.796], [5.271, 9.128, 7.352], [9.863, 8.78, 1.018], [0.538, 8.729, 10.714], [6.755, 2.978, 2.046], [3.449, 1.054, 2.995], [8.805, 6.855, 11.313], [9.142, 4.787, 1.137], [8.771, 5.316, 8.667], [8.805, 1.73, 8.193], [5.59, 7.742, 10.135], [7.526, 0.741, 3.706], [10.245, 5.011, 3.323], [0.551, 4.184, 10.748], [11.189, 7.332, 6.312], [10.605, 7.601, 9.047], [4.379, 9.01, 1.621], [6.03, 8.054, 4.381], [4.953, 11.202, 4.269], [8.304, 6.988, 2.889], [10.139, 11.384, 3.105], [9.552, 2.251, 2.055], [1.499, 7.977, 8.441], [2.766, 11.285, 0.149], [5.437, 0.502, 7.196], [9.318, 2.769, 4.628], [1.946, 10.664, 8.967], [4.485, 3.541, 3.158], [11.447, 1.358, 11.547], [6.018, 6.014, 6.174], [0.846, 3.644, 1.773], [3.429, 6.653, 7.159], [9.421, 0.035, 5.8], [9.255, 5.672, 5.804], [0.031, 6.325, 0.466], [10.364, 10.365, 9.596]], "Ti": [[9.268, 0.973, 4.197], [4.567, 2.239, 6.923], [10.871, 6.013, 4.726], [0.513, 9.462, 8.955]], "Zr": [[4.108, 10.834, 7.944], [5.501, 1.55, 3.327], [5.02, 4.52, 4.887], [5.315, 4.309, 1.328], [1.45, 6.508, 6.886], [10.041, 6.736, 1.749], [8.581, 3.805, 2.93], [4.647, 7.655, 5.942], [6.59, 9.18, 9.218], [7.55, 6.763, 4.717], [10.788, 3.067, 0.576], [3.017, 10.795, 4.509], [3.767, 7.446, 2.891], [1.295, 0.188, 7.089], [9.502, 8.699, 10.55], [1.847, 5.034, 0.736], [8.328, 4.981, 10.706], [0.607, 6.587, 10.041], [9.353, 7.028, 7.493], [3.875, 11.044, 1.673], [9.638, 11.534, 7.915]]}}, "structure_relaxed_by_dft": {"cubic_cell_side_angstrom": 11.545, "positions_angstrom": {"Ba": [[0.275, 10.604, 1.082], [2.134, 1.809, 10.422], [7.788, 3.53, 6.587], [4.615, 5.478, 9.232], [6.771, 8.115, 1.176], [1.732, 2.987, 4.018], [8.244, 0.227, 1.172], [6.762, 1.305, 9.52], [6.988, 10.405, 5.619], [3.287, 8.762, 10.732], [11.007, 9.534, 4.753], [10.73, 3.491, 8.479]], "O": [[11.496, 1.219, 8.069], [8.418, 8.104, 5.917], [2.313, 6.478, 2.123], [7.024, 4.68, 4.156], [3.055, 1.278, 7.81], [7.801, 9.733, 10.872], [11.008, 7.361, 3.516], [5.644, 0.459, 1.514], [6.396, 4.564, 11.097], [2.165, 10.237, 2.817], [3.593, 3.942, 0.31], [9.255, 3.222, 10.598], [2.824, 10.332, 6.49], [3.851, 6.128, 4.523], [3.349, 8.637, 4.625], [1.046, 5.266, 8.293], [7.795, 10.764, 8.188], [11.483, 10.226, 7.21], [3.556, 3.646, 6.102], [1.443, 0.574, 5.139], [5.644, 2.439, 5.316], [2.523, 6.3, 10.677], [0.83, 5.198, 5.295], [5.435, 3.114, 8.18], [5.092, 10.657, 9.701], [5.18, 6.171, 1.951], [8.21, 8.092, 8.742], [5.287, 9.135, 7.365], [9.865, 8.733, 1.035], [0.445, 8.67, 10.639], [6.747, 2.961, 2.038], [3.444, 1.07, 3.031], [8.724, 6.838, 11.34], [9.16, 4.756, 1.112], [8.584, 5.258, 8.601], [8.799, 1.733, 8.15], [5.608, 7.772, 10.158], [7.518, 0.732, 3.695], [10.283, 4.962, 3.297], [0.502, 4.269, 10.709], [11.139, 7.242, 6.356], [10.493, 7.24, 9.125], [4.342, 9.01, 1.616], [5.966, 8.004, 4.296], [4.977, 11.147, 4.19], [8.265, 6.863, 2.858], [10.121, 11.337, 3.072], [9.544, 2.247, 2.061], [1.407, 7.908, 8.397], [2.739, 11.286, 0.166], [5.421, 0.539, 7.165], [9.286, 2.767, 4.608], [1.981, 10.629, 8.965], [4.462, 3.553, 3.144], [11.402, 1.372, 11.486], [5.989, 6.013, 6.149], [0.897, 3.579, 1.702], [3.447, 6.715, 7.203], [9.42, 0.029, 5.765], [9.184, 5.621, 5.765], [0.073, 6.338, 0.505], [10.341, 10.273, 9.493]], "Ti": [[9.264, 0.97, 4.158], [4.52, 2.262, 6.932], [10.822, 5.981, 4.724], [0.55, 9.458, 8.905]], "Zr": [[4.134, 10.837, 7.96], [5.502, 1.567, 3.316], [4.979, 4.527, 4.881], [5.294, 4.304, 1.324], [1.488, 6.432, 6.85], [10.033, 6.709, 1.737], [8.566, 3.822, 2.925], [4.637, 7.68, 5.951], [6.633, 9.208, 9.243], [7.504, 6.734, 4.69], [10.751, 3.08, 0.566], [3.031, 10.819, 4.499], [3.785, 7.45, 2.92], [1.329, 0.234, 7.098], [9.558, 8.604, 10.531], [1.863, 5.07, 0.774], [8.288, 4.974, 10.667], [0.644, 6.475, 10.003], [9.285, 6.956, 7.466], [3.866, 11.037, 1.686], [9.638, 11.517, 7.871]]}}, "run_times": ["melt and quench on the learned potential PET-MAD-S 1.6 (with VASP's single points, to correct its pressure), 6 runs (99 to 101 atoms): 4,498 to 5,529 s each on 4 vCPUs (AMD EPYC, Intel Xeon).", "r²SCAN+rVV10 relaxation in VASP, 6 runs (99 to 101 atoms): 421 to 1,488 s each on 16 vCPUs (AMD EPYC, Intel Xeon).", "r²SCAN response to a field in VASP, 4 runs (99 to 101 atoms): 1,454 to 3,040 s each on 16 vCPUs (AMD EPYC, Intel Xeon).", "r²SCAN+rVV10 force constants in VASP, 4 runs (99 to 101 atoms): 567 to 890 s each on 16 vCPUs (AMD EPYC, Intel Xeon).", "r²SCAN+rVV10 elastic constants in VASP, 5 runs (99 to 101 atoms): 1,231 to 2,272 s each on 16 vCPUs (AMD EPYC).", "HSE06 levels in VASP, 4 runs (99 to 101 atoms): 367 to 484 s each on 16 vCPUs (AMD EPYC).", "r²SCAN optical spectrum in VASP, 4 runs (99 to 101 atoms): 1,038 to 1,619 s each on 16 vCPUs (AMD EPYC).", "r²SCAN+rVV10 elastic constants in VASP, with no result: 1,868 s on 16 vCPUs (AMD EPYC)."]}